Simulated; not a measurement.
{"formula": "NaNbO3", "space_group": "Pnma", "property": "spin–orbit splittings at the band edges", "method": {"name": "r²SCAN with spin–orbit coupling", "program": "dft", "known_error": "In our tests on 11 semiconductors with no atom heavier than tellurium, r²SCAN's split-off energies were typically 5% under the measured ones (in Carrier and Wei, arXiv:cond-mat/0403409), while its gaps are usually too narrow, and its spin splittings have had only one test against measurement (Sakano et al., arXiv:1205.3005)."}, "notes": ["The bands, and so the gap, were made self-consistent with spin–orbit coupling, with no atom moved.", "The crystal has an inversion, which with time reversal keeps every level twofold, so no band's spins are split.", "Coordinates of k are in the reciprocal axes of the conventional cell.", "The remaining notes are on the crystal's structure and ground state.", "The gap in r²SCAN is typically 20 to 30% too narrow, by our tests."], "values": {"r²SCAN_gap_without_the_coupling_eV": 2.51, "r²SCAN_gap_with_the_coupling_eV": 2.48, "valence_top_at": "near k = (0.08, 0, 0.12)", "conduction_bottom_at": "Γ", "valence_spin_splitting_meV": 0, "valence_spin_splitting_coefficient_α_eV_Å": 0, "conduction_spin_splitting_meV": 0, "conduction_spin_splitting_coefficient_α_eV_Å": 0}, "measured": ["Measured on NaNbO3 (orthorhombic perovskite, Pbcm): band gap 3.45 eV.", "Measured on NaNbO3 (Pbcm): band gap 3.78 eV (295 K, spectroscopic ellipsometry).", "Measured on NaNbO3 (Pbcm): band gap 3.4 eV (photoconductivity)."], "structure": {"cell": {"a": 5.525, "b": 7.773, "c": 5.454}, "sites": [["Na", "4c", 0.0277, 0.25, 0.495], ["Nb", "4a", 0, 0, 0], ["O", "4c", 0.4851, 0.25, 0.5706], ["O", "8d", 0.2117, 0.5362, 0.7106]], "relaxed_in": "r²SCAN", "starting_structure": "a calculated one from the Materials Project"}, "ground_state": {"method": "r²SCAN", "program": "dft", "energy_above_hull_meV_per_atom": 7, "magnetic_order": "none"}, "notes_on_the_results": {"notes": ["Without the coupling, neither edge is a threefold level that lies clear of the other bands, so no split-off energy is given.", "The remaining notes are on the crystal's structure and ground state.", "The crystal lies 7 meV per atom above another structure of this formula, a measured one (COD 9013407) in space group R3c."]}, "run_times": {"this_property": ["r²SCAN+SOC single point with band energies (20 atoms, 36 k-points, with a search for the band edges over many further k-points): 19 s on 16 vCPUs (Intel Xeon)."]}}